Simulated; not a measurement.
{"material": "amorphous Ti₆₈Zr₃₂ oxide", "nominal_atomic_percent": {"O": 66.67, "Ti": 22.67, "Zr": 10.67}, "how_its_cells_were_made": "The learned potential PET-MAD-S 1.6 cooled 6 melts of about 102 atoms (starting temperature 3400 to 4100 K) at 74 to 90 K/ps, with its pressure corrected to DFT's, to 45% of their starting temperature, and then to 300 K in a few ps. VASP, in r²SCAN+rVV10 without spin, then relaxed each glass's atoms and volume at 0 K. Springs kept the hot anions from pairing. So fast a quench leaves more disorder than a real glass has, and the composition may really crystallise or unmix.", "cell": "Number 2 of 6. One cell's values scatter about the glass's.", "atoms_in_the_cell": {"O": 68, "Ti": 23, "Zr": 11}, "structure": {"method": "A learned potential's quench, last relaxed in r²SCAN+rVV10 by our DFT code.", "cubic_cell_side_angstrom": 10.682, "positions_angstrom": {"O": [[6.78, 1.59, 1.02], [4.12, 2.41, 4.02], [8.56, 2.15, 4.31], [10.09, 9.79, 3.94], [7.96, 4.57, 6.76], [10.16, 1.14, 9.54], [9.83, 6.14, 0.67], [6.09, 9.02, 1.43], [7.71, 2.33, 9.43], [3.5, 7.74, 1.5], [1.91, 3.31, 5.26], [4.24, 7.57, 6.41], [3.91, 1.83, 6.8], [9.39, 10.36, 1.23], [10.13, 4.3, 3.08], [0.56, 7.32, 2.83], [1.19, 9.15, 0.62], [6.95, 7.87, 6.99], [6.3, 2.35, 5.95], [3.3, 8.1, 4.03], [9.59, 9.05, 8.38], [3.0, 0.96, 10.1], [5.38, 6.28, 0.59], [1.5, 0.87, 8.01], [4.55, 5.39, 3.21], [3.61, 4.98, 7.14], [8.49, 6.4, 4.56], [2.09, 4.32, 2.52], [5.87, 7.75, 3.96], [3.72, 6.89, 9.49], [9.16, 2.27, 1.55], [5.61, 8.65, 9.19], [5.87, 5.77, 5.98], [8.9, 8.21, 2.22], [3.55, 9.32, 10.42], [1.63, 7.02, 6.61], [6.97, 6.12, 8.88], [9.52, 2.74, 7.23], [5.01, 4.68, 9.07], [6.21, 0.21, 7.92], [3.33, 9.71, 7.66], [1.45, 10.26, 2.68], [0.73, 5.24, 8.24], [2.29, 0.15, 5.23], [0.18, 1.27, 5.82], [1.28, 1.58, 1.03], [3.89, 10.64, 2.08], [6.68, 3.57, 3.02], [1.95, 3.18, 7.71], [9.24, 4.96, 9.35], [7.54, 6.03, 1.9], [4.78, 3.83, 0.93], [0.69, 9.24, 6.66], [7.98, 7.86, 10.32], [0.52, 1.99, 3.43], [4.67, 10.18, 5.18], [8.43, 0.22, 7.03], [2.87, 3.73, 9.81], [2.01, 6.04, 0.53], [7.71, 10.38, 10.13], [9.39, 6.66, 7.16], [7.14, 4.29, 0.33], [0.83, 7.42, 9.38], [0.43, 3.75, 0.1], [10.67, 4.78, 5.9], [2.73, 5.66, 4.75], [6.26, 0.67, 3.6], [5.06, 2.16, 9.1]], "Ti": [[6.13, 2.81, 10.53], [7.92, 9.09, 0.89], [3.85, 3.4, 8.14], [0.31, 5.5, 10.15], [6.05, 4.95, 1.98], [8.69, 1.18, 10.68], [10.54, 9.21, 2.23], [1.8, 5.12, 6.56], [2.24, 7.85, 10.49], [0.72, 0.3, 4.2], [5.0, 8.05, 0.26], [2.47, 10.64, 1.04], [0.18, 2.98, 1.85], [2.11, 1.72, 6.43], [5.1, 1.34, 5.09], [7.73, 6.33, 6.16], [4.75, 6.67, 4.8], [3.89, 5.11, 10.48], [9.62, 4.59, 7.54], [3.13, 3.95, 3.9], [7.93, 5.87, 10.36], [7.44, 1.98, 2.9], [0.12, 7.68, 7.64]], "Zr": [[9.34, 6.23, 2.79], [2.74, 8.88, 5.99], [10.21, 3.07, 4.91], [2.39, 6.55, 2.76], [7.52, 1.96, 7.42], [10.35, 0.11, 7.6], [7.49, 9.3, 8.28], [5.21, 6.61, 7.94], [1.41, 2.15, 9.71], [4.44, 10.61, 8.9], [4.99, 9.48, 3.34]]}}, "density": {"method": "The volume that VASP's r²SCAN+rVV10 gave after the learned potential's quench.", "known_error": "It was 4% from the measured density (root mean square) in 45 oxide glasses and dense films.", "g_per_cm3": 4.35}, "thermal_conductivity": {"method": "Calculated by the harmonic theory of Allen and Feldman, in r²SCAN+rVV10 without spin, by our plane-wave PAW DFT code. That relaxed the cell's atoms again at its volume, to 0.003 eV/Å, and found its force constants by perturbation theory, at 500 eV and Γ. They were interpolated to 4×4×4 wavevectors, with the long-ranged forces of the Born charges. A mode's diffusivity sums its couplings to the others by the heat flux, and we gave that sum's delta function a Gaussian's standard deviation of 1.2 meV, which is four spacings of the lower half of the modes. The modes have Bose–Einstein statistics, and the structure is frozen at every temperature. Anharmonicity, the long free paths of sound waves, any electrons' heat and a film's interfaces are left out.", "known_error": "It usually reads low, and it failed its check on films. For about 55 bulk oxide glasses at room temperature, it gave a median 0.8 of the measured value, and 0.65 to 1.1 for eight in ten. About a quarter of those were measured as diffusivities, which we multiplied by our own heat capacities. For 19 oxide and nitride films the median was 0.8 too, but that range was 0.5 to 1.6, and it predicted the changes between one laboratory's films no better than assuming none. In–Zn and In–Ga–Zn oxides read 0.45 to 0.75, and no oxide of Hf or Zr could be checked. Other temperatures are nearly unchecked, and the cold values can be much lower still, as Si₃N₄'s was at 100 K.", "cautions": ["Some of these results are doubtful; see the notes after them."], "at_300_k_w_per_m_k": 1.07, "along_x_y_and_z_at_300_k_w_per_m_k": [1.09, 1.06, 1.08], "by_temperature_w_per_m_k": {"100 K": 0.484, "150 K": 0.709, "200 K": 0.873, "250 K": 0.99, "300 K": 1.07, "400 K": 1.18, "500 K": 1.24, "600 K": 1.28}, "notes_on_the_results": {"cautions": ["In this cell, some interpolated modes away from Γ are imaginary, and are left out."]}}, "dielectric_response": {"method": "Perturbation theory in r²SCAN+rVV10 by our DFT code, on a shifted 2×2×2 mesh, with the ions' part from the harmonic modes at Γ. One soft mode can dominate that part in a cell.", "known_error": "These weren't themselves checked against measurements. In 356 oxide cells both constants were a median 2% above those of a method in VASP, whose static constant erred by about 25% against measured oxides. That one was 1.6 to 1.8 times too high for five of nine films with much La or Zr, and only 0.4 to 0.6 of the four highest measured constants, those of Nb₂O₅, SrTa₂O₆, LaLuO₃ and a bismuth borate.", "electronic_dielectric_constant": 5.15, "static_dielectric_constant": 34.4, "mean_born_charges_e": {"O": -2.59, "Ti": 5.02, "Zr": 5.53}}, "run_times": ["r²SCAN+rVV10 relaxation, perturbation theory with a field and Allen–Feldman sums in our DFT code (102 atoms): 574 s on 16 vCPUs (AMD EPYC)."]}